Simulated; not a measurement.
{"formula": "SrAlPuO6", "space_group": "P-31c", "property": "relaxed structure and formation energy", "method": {"name": "r²SCAN", "program": "dft", "known_error": "On compounds of Pa to Cm in our tests, with or without rVV10, it missed over 50 measured formation enthalpies by 0.07 to 0.08 eV per atom and 147 volumes by 2.2% on average."}, "notes": ["A learned potential took the relaxation's first steps, and DFT finished it. No distortion of lower symmetry was looked for, except any that an order of spins or orbitals brings, so the crystal may be unstable against one.", "The values with spin–orbit coupling rest on a further run, with no atom moved and the spins started along c. All the others leave it out. With Pa to Cm we haven't tested the coupling's effect on the formation energy against measurement, and it can differ much between functionals and between programs.", "The hull is built from a list of measured and predicted phases of these elements, in the same method. Most of those were relaxed by a learned potential and then loosely by DFT, which in a few left the potential's cell as it was.", "In our tests the cohesive energies of Th to Cm missed by up to 1 eV per atom.", "The density takes Pu's mass number as 244.", "The formation energy is relative to fcc Sr (ferromagnetic in r²SCAN, unlike the real metal; the moments lower that metal by about 8 meV per Sr atom), fcc Al, distorted δ-Pu (not its usual form, antiferromagnetic in r²SCAN, unlike the real metal) and O₂ molecules.", "Our list of phases has no other structure of this formula, so none was compared.", "A partly filled 5f shell has several states in r²SCAN, and a calculation can end in one that is up to 0.1 eV per atom above the lowest, with another gap and another ranking of the magnetic orders.", "The moments on plutonium are the spins alone, without the orbital moment, which opposes the spin and is usually as large or larger. The real moments on plutonium, and their order, may be quite different, or they may vanish.", "Plutonium has no stable isotope, so this crystal is radioactive.", "With spin–orbit coupling a gap in r²SCAN is usually too narrow, so it needn't be nearer the real one than the gap without.", "r²SCAN can choose the wrong magnetic order, or give one to a crystal that really has none."], "caution": "Some of these results are doubtful; see the notes after them.", "values": {"formation_energy_eV_per_atom": -2.824, "energy_above_hull_meV_per_atom": 110, "cohesive_energy_eV_per_atom": 5.68, "band_gap_eV": 1.77, "gap_is_direct": false, "least_direct_gap_eV": 1.82, "density_g_per_cm3": 5.99, "volume_Å3_per_atom": 14.0, "magnetic_order": "ferromagnetic", "kind_of_order_is_decided_in_this_method": false, "net_moment_μB_per_formula_unit": 1.0, "formation_energy_with_spin_orbit_eV_per_atom": -2.899, "band_gap_with_spin_orbit_eV": 1.46, "dimensions_of_bonding": 3, "is_polar": false, "nearest_neighbours_Å": {"Al–O": 1.92, "Pu–O": 2.0, "Sr–O": 2.52}, "neighbours": {"Sr": "6 O at 2.52 Å [SrO₆ octahedron, angles 83 to 97°]", "Al": "6 O at 1.92 Å [AlO₆ octahedron, angles 82 to 94°]", "Pu": "6 O at 2.00 Å [PuO₆ octahedron, angles 78 to 95°]", "O": "1 Al at 1.92 Å, 1 Pu at 2.00 Å and 1 Sr at 2.52 Å"}, "shortest_distances_of_other_pairs_Å": {"Al–Pu": 2.99}, "lowest_mixture_of_other_formulas": [{"formula": "SrPuO4", "space_group": "Pbcm", "share_of_atoms": 0.667, "formation_energy_eV_per_atom": -3.02, "structure_is_by_analogy": true}, {"formula": "Al2O3", "space_group": "R-3c", "share_of_atoms": 0.278, "formation_energy_eV_per_atom": -3.308, "structure_is_from": "the Materials Project"}, {"formula": "O2", "space_group": "C2/m", "share_of_atoms": 0.056, "formation_energy_eV_per_atom": -0.028, "structure_is_from": "the Materials Project"}], "energy_above_that_mixture_meV_per_atom": 110}, "structure": {"cell": {"a": 5.186, "c": 10.818}, "sites": [["Sr", "2b", 0, 0, 0], ["Al", "2c", "1/3", "2/3", 0.25], ["Pu", "2d", "2/3", "1/3", 0.25], ["O", "12i", 0.0119, 0.3764, 0.151]], "relaxed_in": "r²SCAN", "before_relaxation": {"source": "a calculated one from the Alexandria database", "space_group": "P-31c", "cell": {"a": 5.235, "c": 10.927}, "sites": [["Sr", "2b", 0, 0, 0], ["Al", "2c", "1/3", "2/3", 0.25], ["Pu", "2d", "2/3", "1/3", 0.25], ["O", "12i", 0.0116, 0.3761, 0.1509]]}}, "notes_on_the_results": {"notes": ["The lowest orders that were compared lie within 1 meV per magnetic atom of each other, so in this method the crystal would order only below about 10 K, if at all, unless other pairs of spins couple more strongly.", "Through its 6 O, Sr shares corners with 6 Al and 6 Pu. Through its 6 O, Al shares edges with 3 Pu, and corners with 6 Sr. Through its 6 O, Pu shares edges with 3 Al, and corners with 6 Sr.", "The magnetic order is undecided, since the lowest states are too close to rank with confidence.", "The gap depends on the order: in r²SCAN and on the same k-points, another state, with opposed spins and no net moment, has a gap that is 0.09 eV wider.", "The band gap is indirect, from Γ to a point near k = (0.35, −0.16, 0.03). Both edges of the gap belong to the majority spin. The least direct gap within one spin lies at Γ. r²SCAN puts the filled 5f levels of plutonium too high and the empty ones too low, so the real gap may be much wider than r²SCAN's, as it was by 1.5 to 2 eV in our tests of three dioxides. Here k is in the reciprocal axes of the conventional cell."]}, "run_times": {"relaxation_and_ground_state": ["The learned potential PET-OMat, first guess at the structure, which DFT may not use (18 atoms): 14 s on 4 vCPUs (Intel Xeon).", "r²SCAN single point, 5 runs: from 7 s (18 atoms, 32 k-points, light settings) to 38 s (18 atoms, 48 k-points, spin-polarised) on 4 vCPUs (Intel Xeon), summing to 2.1 min.", "r²SCAN single point, 12 runs (spin-polarised): from 14 s (36 atoms, 16 k-points, light settings) to 94 s (36 atoms, 128 k-points) on 16 vCPUs (Intel Xeon), summing to 6.0 min.", "r²SCAN relaxation (18 atoms, 48 k-points, spin-polarised, 4 steps): 37 s on 16 vCPUs (Intel Xeon).", "r²SCAN single point with band energies, 2 runs (18 atoms, 256 k-points, spin-polarised): 22 s (bands at 15 k-points) and 42 s (bands at 35 k-points) on 16 vCPUs (Intel Xeon).", "r²SCAN single point with band energies (18 atoms, 32 k-points, bands at 14 k-points, spin-polarised): 51 s on 4 vCPUs (Intel Xeon).", "r²SCAN+SOC single point with band energies, 2 runs (18 atoms, 32 k-points): 54 s (bands at 14 k-points) and 5.4 min (with a search for the band edges over many further k-points) on 16 vCPUs (Intel Xeon).", "Together these used 3.9 vCPU-hours."]}}